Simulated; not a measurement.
{"formula": "SrV3O9", "space_group": "C222_1", "property": "magnetic ground state among collinear orders", "method": {"name": "r²SCAN", "program": "dft", "known_error": "On insulators without a U in our tests, it told rightly whether a magnet has a net moment or is an antiferromagnet in 124 of 135, missed measured ordered moments by 0.4 μB on average, and gave an order to 9 of 22 that really have none. Its competing phases and elements may have used one too. Put on one zero, their energies agreed within 0.13 meV per atom in nine of ten, but about one magnetic run in fifty ended in another state."}, "notes": ["The moments are spins alone, and a site's is that within a sphere whose radius is about 0.4 of its atom's shortest bond.", "A label such as V2 counts that element's sites, in the structure's order.", "Where the moments lie on non-metals, the gap in r²SCAN can be far narrower than a hybrid functional's."], "caution": "Some of these results are doubtful; see the notes after them.", "structure": {"cell": {"a": 9.508, "b": 11.729, "c": 7.911}, "sites": [["Sr", "4a", 0.1048, 0, 0], ["V", "4a", 0.7609, 0, 0], ["V", "8c", 0.0112, 0.3369, 0.4631], ["O", "4b", 0, 0.3779, 0.25], ["O", "8c", 0.0183, 0.1993, 0.4808], ["O", "8c", 0.1467, 0.384, 0.9466], ["O", "8c", 0.138, 0.0216, 0.6659], ["O", "8c", 0.158, 0.3995, 0.5458]], "relaxed_in": "r²SCAN", "starting_structure": "a calculated one from the Alexandria database"}, "values": {"magnetic_order": "ferromagnetic", "kind_of_order_is_decided_in_this_method": false, "net_moment_μB_per_formula_unit": 1.0, "magnetisation_T": 0.053, "site_moments_μB": {"V2": -0.05, "O2": 0.09, "O5": 0.37}, "list_of_orders": [{"order": "parallel spins", "energy_meV_per_magnetic_atom": 0}, {"order": "spins opposed in none of the O5–O5 pairs at 2.47 Å, all at 4.41 Å and all at 5.57 Å", "energy_meV_per_magnetic_atom": 0.1}, {"order": "spins opposed in none of the O5–O5 pairs at 2.47 Å, none at 4.41 Å and 1/3 at 5.57 Å", "energy_meV_per_magnetic_atom": 0.2}, {"order": "spins opposed in none of the O5–O5 pairs at 2.47 Å, none at 4.41 Å and 2/3 at 5.57 Å", "energy_meV_per_magnetic_atom": 0.3}, {"order": "spins opposed in all of the O5–O5 pairs at 2.47 Å, all at 4.41 Å and all at 5.57 Å (0.2 μB on O)", "energy_meV_per_magnetic_atom": 164}]}, "ground_state": {"method": "r²SCAN", "program": "dft", "energy_above_hull_meV_per_atom": 126}, "notes_on_the_results": {"notes": ["By their coarse meshes of k-points, the list's energies can be several meV off.", "The crystal's relaxation moved far from the starting structure.", "The magnetic order is undecided, since the lowest states are too close to rank with confidence. One of them has opposed spins and no net moment, and the values are for another.", "This is the lowest state found from 18 collinear starts. The list's distances and energies, per magnetic atom, are from rougher runs with fewer k-points, on the structure relaxed from parallel spins. With the full k-points, and relaxed only where that promised a gain, the best other state lies 0.1 meV per magnetic atom higher. The gap depends on the order: in r²SCAN and on the same k-points, another state, with opposed spins and no net moment, has a gap that is 0.11 eV wider. The list leaves out further states, from +0.3 up. In the list, the state at +164 is a metal. The atoms that count as magnetic here are 2/9 of the O."]}}